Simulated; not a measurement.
{"formula": "Cd3(TeO3)2Br2", "space_group": "C2/m", "property": "effective masses", "method": {"name": "r²SCAN+rVV10 without spin–orbit coupling or phonons, as the bare bands' conductivity masses, averaged over each edge's carriers at 300 K", "program": "The DFT code and BoltzTraP2 26.3.1", "known_error": "In our tests against HSE06 with spin–orbit coupling, r²SCAN's mean masses were 8% off for the electrons of 12 semiconductors and 13% off for the holes of nine, which were mostly too light."}, "notes": ["A carrier's mass is the harmonic mean over directions.", "The distance to the next band is the least at one k-point, among the states within 0.1 eV of the edge.", "Spin–orbit coupling on its heavy atoms can change the masses markedly.", "Coordinates of k are in the reciprocal axes of the conventional cell.", "The remaining notes are on the crystal's structure and ground state.", "The gap in r²SCAN+rVV10 is typically 20 to 30% too narrow, by our tests."], "caution": "The crystal's structure or ground state is in some doubt; see the notes after the results.", "values": {"electron_mass_mₑ": 0.59, "electron_masses_by_direction_mₑ": {"at 3° from [101]": 0.32, "at 13° from [10−1]": 0.98, "along b": 1.1}, "electron_density_of_states_mass_mₑ": 0.99, "effective_density_of_conduction_states_at_300_K_per_cm3": 2.5e+19, "conduction_bottom_at": "near k = (0.17, 0, −0.17)", "distance_to_the_next_conduction_band_eV": 0.59, "hole_mass_mₑ": 1.4, "hole_masses_by_direction_mₑ": {"along b": 1.1, "at 6° from [10−1]": 1.2, "at 10° from [101]": 2.2}, "hole_density_of_states_mass_mₑ": 2.1, "effective_density_of_valence_states_at_300_K_per_cm3": 7.7e+19, "valence_top_at": "near k = (0, 0.41, 0)", "distance_to_the_next_valence_band_eV": 0.24}, "structure": {"cell": {"a": 10.221, "b": 6.911, "c": 7.934, "beta": 117.24}, "sites": [["Cd", "2a", 0, 0, 0], ["Cd", "4i", 0.4659, 0, 0.2067], ["Te", "4i", 0.1499, 0, 0.7241], ["Br", "4i", 0.2909, 0, 0.3897], ["O", "4i", 0.3515, 0, 0.8793], ["O", "8j", 0.085, 0.1871, 0.8412]], "relaxed_in": "r²SCAN+rVV10", "starting_structure": "a calculated one from the Open Quantum Materials Database"}, "ground_state": {"method": "r²SCAN+rVV10", "program": "dft", "energy_above_hull_meV_per_atom": 44, "magnetic_order": "none"}, "notes_on_the_results": {"notes": ["The remaining notes are on the crystal's structure and ground state.", "The crystal's strongest bonds, judged by their lengths, formed layers before its relaxation, and now form a three-dimensional network."]}, "run_times": {"this_property": ["r²SCAN+rVV10 single point with band energies, 6 runs (13 atoms, 45 k-points): from 10 s (bands at 59 k-points) to 39 s (bands at 320 k-points) on 16 vCPUs (Intel Xeon), summing to 2.6 min.", "r²SCAN+rVV10 single point with band energies (13 atoms, 45 k-points, bands at 2 k-points): 12 s on 4 vCPUs (Intel Xeon).", "BoltzTraP2, band interpolation and Boltzmann transport (13 atoms, 3 bands, 745 irreducible k-points): 36 s on 4 vCPUs (Intel Xeon).", "Together these used 46 vCPU-minutes."]}}